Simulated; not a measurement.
{"formula": "TaCl3", "space_group": "C2/m", "property": "relaxed structure and ground state", "method": {"name": "BLYP", "program": "dft", "in_general": "The crystal is relaxed with density functional theory in a plane-wave PAW code, using BLYP, a GGA functional, with spin. DFT starts from a learned potential's guess (PET-MAD or PET-OMat) where that lies near the starting structure, and from the starting structure too where the guess goes far. A few collinear magnetic orders are tried wherever a moment survives, and the relaxation keeps the starting symmetry unless such an order lowers it. All this is at 0 K, for perfectly ordered crystals, without zero-point energy, spin–orbit coupling, a Hubbard U or long-range dispersion forces.", "caveats": ["We have no measured structure of TaCl₃. This layered one is hypothetical, and may not be the solid that was measured."]}, "caution": "Some of these results are doubtful; see the notes after them.", "values": {"volume_Å3_per_atom": 43.7, "density_g_per_cm3": 2.73, "formation_energy_eV_per_atom": -1.255, "band_gap_eV": 0.38, "least_direct_gap_eV": 0.38, "magnetic_order": "none"}, "structure": {"cell": {"a": 6.427, "b": 10.108, "c": 10.877, "beta": 98.27}, "sites": [["Ta", "4g", 0, 0.1314, 0], ["Cl", "4i", 0.2019, 0, 0.1653], ["Cl", "8j", 0.2106, 0.3288, 0.1256]], "relaxed_in": "BLYP", "starting_structure": "a calculated one from the Alexandria database", "before_relaxation": {"space_group": "C2/m", "cell": {"a": 6.27, "b": 9.908, "c": 7.111, "beta": 105.27}, "sites": [["Ta", "4g", 0, 0.1333, 0], ["Cl", "4i", 0.2424, 0, 0.2536], ["Cl", "8j", 0.2338, 0.3306, 0.1957]]}}, "notes_on_the_results": {"notes": ["Relaxed TaCl₃: space group C2/m, 8 atoms in the primitive cell, 43.70 Å³ per atom, 2.73 g/cm³", "Neighbours: Ta has 6 Cl (2 at 2.45, 2 at 2.49 and 2 at 2.67 Å) and 1 Ta at 2.66 Å [TaCl₆ octahedron, angles 78 to 114°]. Cl1 has 2 Ta at 2.45 Å (66° apart). Cl2 has 2 Ta at 2.49 and 2.67 Å (102° apart).", "The strongest bonds, judged by their lengths, form layers, and the shortest contact between those is Cl–Cl at 7.72 Å.", "DFT ends in this structure from a learned potential's guess. From the starting structure it ends in a similar one, which isn't clearly lower.", "Formation energy: −1.255 eV per atom, from bcc Ta (space group Im-3m) and Cl₂ molecules.", "Magnetism: no moments. No lower state came from starting with parallel or opposed spins.", "Band gap (BLYP): 0.38 eV, direct, at the zone-boundary point k = (0, 1, 0). Here k is in the reciprocal axes of the conventional cell."], "on_the_method": {"caveats": ["Its layers, chains or molecules are all but unbound in this functional, so its volume probably depends on where the relaxation stopped."]}}, "run_times": {"this_calculation": ["The learned potential PET-MAD, first guess at the structure, which DFT may not use (8 atoms): 10 s on 4 vCPUs (AMD EPYC).", "BLYP single point, 11 runs (8 atoms): from 3 s (32 k-points, light settings) to 14 s (128 k-points) on 4 vCPUs (AMD EPYC), summing to 1.7 min.", "BLYP relaxation, unconverged (8 atoms, 100 k-points, 30 steps): 2.6 min on 4 vCPUs (AMD EPYC).", "BLYP relaxation, 5 runs (8 atoms): from 11 s (60 k-points, 2 steps) to 58 s (63 k-points, 16 steps) on 4 vCPUs (AMD EPYC), summing to 2.1 min.", "BLYP relaxation, 2 runs (8 atoms, 120 k-points, 2 steps): 5 to 7 s each on 16 vCPUs (AMD EPYC).", "BLYP single point with band energies, 2 runs (8 atoms, 63 k-points): 9 s (bands at 5 k-points) and 24 s (bands at 117 k-points) on 4 vCPUs (AMD EPYC).", "Together these used 32 vCPU-minutes."]}}